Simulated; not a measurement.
{"formula": "Rb2EuNb2O7", "space_group": "I4/mmm", "property": "relaxed structure and formation energy", "method": {"name": "r²SCAN", "program": "dft", "known_error": "On oxides and halides in our tests, it missed measured formation enthalpies by 0.07 eV per atom and volumes by 1% on average. Its competing phases and elements may have used any of our builds. Put on one zero, their energies agreed within 0.13 meV per atom in nine of ten, but about one magnetic run in fifty ended in another state."}, "notes": ["A learned potential took the relaxation's first steps, and DFT finished it. No distortion of lower symmetry was looked for, except any that an order of spins or orbitals brings, so the crystal may be unstable against one.", "The hull is built from a list of measured and predicted phases of these elements, in the same method. Most of those were relaxed by a learned potential and then loosely by DFT, which in a few left the potential's cell as it was.", "In our tests the cohesive energies of 22 transition metals missed by 0.4 eV per atom on average, and a compound carries its elements' errors in proportion.", "The states at the Fermi level are averaged over about 0.1 eV.", "A label such as O1 counts that element's sites, in the structure's order.", "The formation energy is relative to bcc Rb, distorted bcc Eu (antiferromagnetic in r²SCAN), bcc Nb and O₂ molecules.", "r²SCAN can make the volume of a compound of divalent Eu 5% too small.", "r²SCAN can choose the wrong magnetic order in a metal."], "caution": "Some of these results are doubtful; see the notes after them.", "values": {"formation_energy_eV_per_atom": -2.863, "energy_above_hull_meV_per_atom": 0, "cohesive_energy_eV_per_atom": 5.9, "band_gap_eV": 0.0, "states_at_fermi_level_per_eV_per_atom": 0.26, "unenhanced_sommerfeld_coefficient_mJ_per_K2_per_mol_of_atoms": 0.61, "density_g_per_cm3": 5.72, "volume_Å3_per_atom": 15.02, "magnetic_order": "antiferromagnetic", "kind_of_order_is_decided_in_this_method": false, "net_moment_μB_per_formula_unit": 0.0, "dimensions_of_bonding": 3, "is_polar": false, "nearest_neighbours_Å": {"Nb–O": 1.85, "Eu–O": 2.73, "Rb–O": 2.86}, "neighbours": {"Rb": "9 O (4 at 2.86, 1 at 2.99 and 4 at 3.16 Å)", "Eu": "12 O (8 at 2.73 and 4 at 2.83 Å) [EuO₁₂ cuboctahedron]", "Nb": "6 O (1 at 1.85, 4 at 2.02 and 1 at 2.08 Å) [NbO₆ octahedron, uneven bonds, angles 84 to 96°]", "O1": "2 Nb at 2.08 Å (180° apart) and 4 Eu at 2.83 Å", "O2": "1 Nb at 1.85 Å and 5 Rb (4 at 2.86 and 1 at 2.99 Å)", "O3": "2 Nb at 2.02 Å (167° apart), 2 Eu at 2.73 Å and 2 Rb at 3.16 Å"}, "shortest_distances_of_other_pairs_Å": {"Eu–Nb": 3.52, "Rb–Nb": 3.6, "Rb–Rb": 3.86}, "lowest_mixture_of_other_formulas": [{"formula": "Eu2Nb2O7", "space_group": "Cmc2_1", "share_of_atoms": 0.458, "formation_energy_eV_per_atom": -3.191, "structure_is_by_analogy": true}, {"formula": "Rb3NbO4", "space_group": "Pnma", "share_of_atoms": 0.333, "formation_energy_eV_per_atom": -2.359, "structure_is_from": "Alexandria"}, {"formula": "RbNbO3", "space_group": "P-1", "share_of_atoms": 0.208, "formation_energy_eV_per_atom": -2.728, "structure_is_from": "the Materials Project"}], "energy_above_that_mixture_meV_per_atom": -45}, "structure": {"cell": {"a": 4.009, "c": 22.44}, "sites": [["Rb", "4e", 0, 0, 0.1917], ["Eu", "2a", 0, 0, 0], ["Nb", "4e", 0, 0, 0.4072], ["O", "2b", 0, 0, 0.5], ["O", "4e", 0, 0, 0.3249], ["O", "8g", 0, 0.5, 0.0829]], "relaxed_in": "r²SCAN", "before_relaxation": {"source": "a calculated one from the Open Quantum Materials Database", "space_group": "I4/mmm", "cell": {"a": 4.017, "c": 22.351}, "sites": [["Rb", "4e", 0, 0, 0.1918], ["Eu", "2a", 0, 0, 0], ["Nb", "4e", 0, 0, 0.4077], ["O", "2b", 0, 0, 0.5], ["O", "4e", 0, 0, 0.3235], ["O", "8g", 0, 0.5, 0.082]]}}, "notes_on_the_results": {"notes": ["Through its 12 O, Eu shares faces with 4 Eu and 8 Nb, and corners with 4 Eu. Through its 6 O, Nb shares faces with 4 Eu, and corners with 5 Nb (Nb–O–Nb 167 to 180°). That count leaves out Rb.", "Another structure of this formula, one built by analogy with a form of Rb₂LaNb₂O₇, in space group Cmcm, lies 2 meV per atom below the crystal, which counts as a tie, and has nearly the same volume.", "The magnetic order is undecided, since the lowest states are too close to rank with confidence.", "It has no gap, as the valence and conduction bands overlap, by at least 0.18 eV. r²SCAN puts europium's filled 4f states too high, which often closes a gap. In that functional the crystal's electrons nearly fill whole bands, so the real one may well be a semiconductor."]}, "run_times": {"relaxation_and_ground_state": ["The learned potential PET-OMat, first guess at the structure, which DFT may not use (12 atoms): 8 s on 4 vCPUs (Intel Xeon).", "r²SCAN single point, 7 runs (spin-polarised): from 10 s (12 atoms, 49 k-points) to 38 s (24 atoms, 72 k-points, light settings) on 4 vCPUs (Intel Xeon), summing to 2.9 min.", "r²SCAN single point (24 atoms, 288 k-points, spin-polarised): 27 s on 16 vCPUs (AMD EPYC).", "r²SCAN relaxation (12 atoms, 243 k-points, spin-polarised, 7 steps): 38 s on 16 vCPUs (AMD EPYC).", "r²SCAN single point, 5 runs (12 atoms, spin-polarised, light settings): from 36 s to 60 s (both of those: 144 k-points) on 4 vCPUs (Intel Xeon), summing to 3.6 min.", "r²SCAN single point, 5 runs (spin-polarised): from 19 s (24 atoms, 72 k-points, light settings) to 46 s (24 atoms, 100 k-points, light settings) on 16 vCPUs (Intel Xeon), summing to 2.6 min.", "r²SCAN relaxation, 2 runs (12 atoms, spin-polarised): 15 s (200 k-points, 8 steps) and 31 s (528 k-points, 3 steps) on 16 vCPUs.", "r²SCAN single point with band energies (24 atoms, 288 k-points, bands at 134 k-points, spin-polarised): 71 s on 16 vCPUs (Intel Xeon).", "Together these used 1.9 vCPU-hours."]}}